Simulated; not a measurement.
{"formula": "Ca4LaSe5", "space_group": "I4/mmm", "property": "Bader charges", "method": {"name": "r²SCAN+rVV10, with Bader's analysis of the density", "program": "our DFT code", "known_error": "In our tests on over 100 crystals, our DFT code's and VASP's mean charges of an element differed by 0.01 e in the median, and by about 0.3 e at most, in perchlorates, where our DFT code's match a calculation with all the electrons."}, "notes": ["A Bader charge is not an oxidation state: in a salt it's usually smaller, and in an alloy it also counts how the atoms share the space.", "Our own script averages the atoms' charges, and gives any maximum of the density on a bond between two like atoms of a non-metal or metalloid to those atoms.", "Electrons between the atoms, as in an electride, count as an atom's unless the density has a maximum there."], "structure": {"cell": {"a": 4.207, "c": 29.778}, "sites": [["Ca", "4e", 0, 0, 0.201], ["Ca", "4e", 0, 0, 0.3986], ["La", "2a", 0, 0, 0], ["Se", "2b", 0, 0, 0.5], ["Se", "4e", 0, 0, 0.1021], ["Se", "4e", 0, 0, 0.2998]], "relaxed_in": "r²SCAN+rVV10", "starting_structure": "a calculated one from the Alexandria database"}, "values": {"mean_charges_e": {"Ca": 1.49, "La": 1.6, "Se": -1.51}, "mean_basin_volumes_Å3": {"Ca": 14.0, "La": 22.7, "Se": 37.0}}, "ground_state": {"method": "r²SCAN+rVV10", "program": "our DFT code", "energy_above_hull_meV_per_atom": 26, "magnetic_order": "none"}, "run_times": {"this_property": ["Our DFT code, r²SCAN+rVV10 single point with Bader charges (10 atoms, 324 k-points): 35 s on 4 vCPUs (AMD EPYC)."]}}